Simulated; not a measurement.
{"formula": "Ce3ZnAlS7", "space_group": "P6_3", "property": "a calculation that gave no result", "of": {"calculation": "the dielectric response"}, "method": {"name": "the dielectric response, for the crystal as relaxed in r²SCAN", "program": "dft"}, "notes": ["Perturbation theory here doesn't take r²SCAN with spin. So this calculation moves atoms for the vibrations and the Born charges, and takes the electronic permittivity from HSE06, or failing that from PBEsol. It also repeats the whole in PBEsol, for comparison.", "The remaining notes are on the crystal's structure and ground state.", "r²SCAN leaves the 4f electron of trivalent Ce at the Fermi level, which can make an insulator a metal. A partly filled 4f shell has several states in r²SCAN, and a calculation can end in one that is up to 0.1 eV per atom above the lowest.", "r²SCAN can choose the wrong magnetic order, or give one to a crystal that really has none."], "caution": "The crystal's structure or ground state is in some doubt; see the notes after the results.", "structure": {"cell": {"a": 10.173, "c": 6.102}, "sites": [["Ce", "6c", 0.1392, 0.3757, 0], ["Zn", "2a", 0, 0, 0.0753], ["Al", "2b", "1/3", "2/3", 0.4187], ["S", "2b", "1/3", "2/3", 0.7839], ["S", "6c", 0.0957, 0.2506, 0.5396], ["S", "6c", 0.1018, 0.5816, 0.2702]], "relaxed_in": "r²SCAN", "starting_structure": "a calculated one from the Materials Project"}, "ground_state": {"method": "r²SCAN", "program": "dft", "energy_above_hull_meV_per_atom": 17, "magnetic_order": "ferromagnetic", "kind_of_order_is_decided_in_this_method": false}, "notes_on_the_results": {"notes": ["The electrons, or their response, did not reach self-consistency.", "The remaining notes are on the crystal's structure and ground state.", "The crystal's relaxation moved far from the starting structure.", "The magnetic order is undecided, since the lowest states are too close to rank with confidence.", "Beside the open 4f shell of trivalent Ce, the gap in r²SCAN usually opens at the 4f levels, and one of this size was typically a third of HSE06's in our tests."]}, "run_times": {"this_calculation": ["r²SCAN finite-difference Γ-point phonons with their ground state, with its SCF unconverged, 2 runs (24 atoms, 45 k-points, spin-polarised): 5.4 to 12 min each on 16 vCPUs (Intel Xeon)."]}}